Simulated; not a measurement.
{"formula": "CeRhAs", "space_group": "Pnma", "property": "electric field gradients and quadrupole couplings", "method": {"name": "r²SCAN", "program": "dft", "known_error": "In our tests on 74 crystals, none a known magnet or with a U, 83 quadrupole couplings lay typically 10% from the measured ones, but small ones can be far off, and in four salts with nearly degenerate d orbitals Fe's Mössbauer splittings were mostly 1.6 to 3 times too large."}, "notes": ["The gradients are for atoms at rest. Vzz is the tensor's principal value of largest size. A coupling is the size of eQVzz/h, for the isotope's tabulated quadrupole moment Q (Stone, IAEA, INDC(NDS)-0833, 2021).", "Spin–orbit coupling is left out, which can move the gradients at and beside Ce. In our tests it moved some heavy elements' by next to nothing, and Bi's in Bi₂Se₃ by over half.", "The gradients are those of the magnetic state, whose order, uneven filling of the orbitals or slight distortion can give a site a gradient or an asymmetry that the structure's symmetry forbids. Where it makes a site's atoms differ, the largest is given. An NQR line leaves out the hyperfine field of that order, which would split it.", "The remaining notes are on the crystal's structure and ground state.", "r²SCAN leaves the 4f electron of trivalent Ce at the Fermi level, which can make an insulator a metal. A partly filled 4f shell has several states in r²SCAN, and a calculation can end in one that is up to 0.1 eV per atom above the lowest.", "In our tests on intermetallic compounds and pnictides of trivalent Ce, HSE06 closed so narrow a gap in about half, and widened it in most others. So the gap in r²SCAN can be too wide as well as too narrow, and the crystal may be a metal.", "r²SCAN can choose the wrong magnetic order, or give one to a crystal that really has none."], "values": {"sites": {"Ce": {"Vzz_1e21_V_per_m2": null}, "Rh": {"Vzz_1e21_V_per_m2": 15.9, "asymmetry": 0.31}, "As": {"Vzz_1e21_V_per_m2": -4.09, "asymmetry": 0.06, "Vzz_axis": "at 87° to its shortest bond (to Rh)", "isotope": "75As", "quadrupole_coupling_size_MHz": 30.8, "highest_NQR_line_MHz": 15.4}}}, "structure": {"cell": {"a": 7.688, "b": 4.431, "c": 7.137}, "sites": [["Ce", "4c", -0.0091, 0.25, 0.2314], ["Rh", "4c", 0.2551, 0.25, 0.557], ["As", "4c", 0.2792, 0.25, 0.9053]], "relaxed_in": "r²SCAN", "starting_structure": "a measured one from the Crystallography Open Database"}, "ground_state": {"method": "r²SCAN", "program": "dft", "energy_above_hull_meV_per_atom": 0, "magnetic_order": "antiferromagnetic"}, "notes_on_the_results": {"notes": ["In 10²¹ V/m², Vzz comes out as −4.52 (asymmetry 0.43) at Ce. That isn't given as a value, since the f shell may be partly filled, and this calculation can't be relied on for which of its orbitals are filled.", "Among the atoms of As, Vzz lies along 2 different directions.", "By Löwdin's projections, As's p orbital along the axis of Vzz holds 1.30 electrons, and the two across it 1.21 each on average. These counts move charge from anions to cations, so they compare only between sites with like neighbours, and to about 0.03 electron. In our tests an imbalance of under 0.2 electron followed the gradient poorly."]}, "run_times": {"this_property": ["r²SCAN single point with electric field gradients (24 atoms, 192 k-points, spin-polarised): 4.5 min on 16 vCPUs (AMD EPYC).", "r²SCAN single point (24 atoms, 192 k-points, spin-polarised): 4.8 min on 16 vCPUs (AMD EPYC).", "Together these used 2.5 vCPU-hours."]}}